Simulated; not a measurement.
{"material": "amorphous Si₆₂Ca₃₈ oxynitride with 43% N", "family": "silicate glasses and oxynitrides", "design": {"base": "Si", "second": "Ca", "second_percent": 38, "third": null, "third_percent": 0, "fourth": null, "fourth_percent": 0, "nitrogen": 43}, "nominal_atomic_percent": {"Ca": 16.29, "N": 24.57, "O": 32.57, "Si": 26.57}, "method": "One cell of this glass, which learned potentials quenched from the melt and DFT then relaxed. One cell's values scatter about the glass's. Springs kept the hot anions from pairing. So fast a quench leaves more disorder than a real glass has, and the composition may really crystallise or unmix. VASP then calculated the cells in r²SCAN+rVV10 at one k-point, without spin. A cell counts as relaxed if no force is over 0.15 eV/Å. A learned potential proposes how the ions follow a strain or a field, and directions in which it slides are pinned. That can leave one cell's modulus a fifth too high. The moduli are Voigt's averages, an upper bound. Neighbours are counted within 1.32 times the cation's usual distance to its three nearest anions, and their means are over the cations. The mean bond length averages each kind of bond's median. The formation energy is from the elements' crystals and molecules, whose runs had their own cutoff and k-meshes, with no correction. The electrons' responses are plain r²SCAN's. The spectrum is of independent electrons on a finer mesh, with the empty bands raised by HSE06's shift. Tauc's line is fitted where α is 30,000 to 200,000 per cm, and no gap is given where it ends well below the cells' lowest transitions. The index is at 633 nm, from ε∞ in a finite field, with that spectrum's dispersion.", "check_against_measurements": {"summary": "Against measurements on dense films and bulk glasses of oxides and oxynitrides, this method's mean error, and its root-mean-square error in a change, were: density 1% low and 5% (45 cases); Young's modulus 18% low and 21% (29 cases); index 1% high and 3% (34 cases); dielectric constant κ 3% low and 37% (76 cases); Tauc gap 13% low and 23% (31 cases, and 1 with no value). Over amorphous materials of all sorts, they were 1% high and 2% for 50 bond lengths, and 1% high and 13% for 53 coordination numbers. No formation energy or thermal conductivity was compared.", "properties": {"density": {"bar": "met", "least_change_taken_as_resolved": "12%"}, "Young's modulus": {"bar": "missed, with an error in a change of 21% (23% among films), against a bar of 11% and 64% for predicting no change", "least_change_taken_as_resolved": "26%"}, "refractive index": {"bar": "missed, with an error in a change of 4.1% among films, against a bar of 3.5% and 19% for predicting no change", "least_change_taken_as_resolved": "7%"}, "dielectric constant κ": {"bar": "missed, with an error in a change of 37% (45% among films), against a bar of 15% and 90% for predicting no change", "least_change_taken_as_resolved": "57%"}, "Tauc gap": {"bar": "missed, with an error in a change of 23%, against a bar of 9% and 39% for predicting no change", "least_change_taken_as_resolved": "26%"}, "mean bond length": {"bar": "missed, with an error in a change of 2.7% among films, against a bar of 2% and 22% for predicting no change", "least_change_taken_as_resolved": "4%"}, "mean coordination number": {"bar": "missed, with an error in a change of 13% (15% among films), against a bar of 10% and 69% for predicting no change", "least_change_taken_as_resolved": "17%"}}}, "atoms_in_the_cell": {"Ca": 16, "N": 24, "O": 32, "Si": 26}, "density_g_per_cm3": 2.912, "youngs_modulus_gpa": 112.245, "mean_coordination": 4.738, "mean_bond_length_angstrom": 2.051, "formation_energy_ev_per_atom": -2.334, "static_dielectric_constant": 9.393, "refractive_index": 1.815, "tauc_gap_ev": 5.038, "bulk_modulus_gpa": 85.381, "shear_modulus_gpa": 43.815, "electronic_dielectric_constant": 3.214, "hse06_gap_between_levels_at_gamma_ev": 4.45, "failures": [], "structure_from_the_learned_potential": {"cubic_cell_side_angstrom": 10.841, "positions_angstrom": {"Ca": [[2.313, 3.883, 7.382], [6.287, 1.729, 5.034], [9.799, 8.158, 4.196], [10.175, 9.607, 8.531], [7.895, 7.226, 7.8], [1.367, 5.172, 2.91], [8.937, 3.673, 8.382], [7.268, 1.125, 9.94], [8.845, 1.702, 3.114], [6.102, 4.043, 1.904], [0.827, 6.293, 10.129], [2.985, 10.793, 3.667], [4.512, 6.831, 1.794], [4.113, 5.288, 5.0], [4.075, 0.979, 7.715], [5.247, 9.193, 10.376]], "N": [[9.232, 10.227, 0.013], [6.799, 0.04, 3.012], [4.759, 7.224, 9.28], [4.704, 3.224, 8.52], [9.403, 2.238, 10.393], [4.767, 1.918, 3.05], [3.442, 0.09, 9.725], [2.385, 0.747, 1.081], [4.906, 7.313, 4.226], [3.03, 9.099, 5.348], [6.047, 3.91, 6.011], [2.8, 5.13, 9.415], [7.629, 4.162, 3.747], [8.289, 9.937, 7.066], [0.424, 5.261, 6.696], [7.426, 6.929, 10.127], [3.002, 3.182, 5.054], [2.168, 7.364, 7.728], [5.33, 4.971, 10.801], [9.998, 5.738, 3.987], [3.001, 8.656, 2.605], [9.637, 4.999, 10.403], [1.9, 2.646, 2.929], [1.204, 0.854, 5.031]], "O": [[0.852, 3.284, 0.558], [1.641, 6.719, 1.323], [6.608, 5.246, 8.338], [4.226, 5.537, 7.213], [9.787, 7.541, 0.342], [6.163, 8.396, 6.623], [1.478, 10.057, 7.351], [7.976, 1.751, 7.828], [8.21, 5.896, 1.747], [9.658, 3.764, 2.024], [10.71, 1.131, 1.611], [6.041, 8.538, 1.681], [7.073, 2.132, 1.428], [10.322, 0.792, 7.229], [2.367, 6.567, 4.291], [5.657, 0.14, 6.318], [7.17, 6.35, 5.558], [0.119, 3.374, 4.849], [10.26, 7.283, 8.291], [8.624, 8.95, 2.322], [7.311, 8.511, 4.215], [5.235, 0.587, 0.682], [6.186, 10.249, 8.734], [0.607, 0.332, 9.957], [1.916, 1.771, 7.524], [8.514, 1.266, 5.256], [3.98, 4.537, 2.814], [1.826, 8.983, 0.06], [0.214, 8.946, 2.053], [8.81, 4.481, 6.166], [0.473, 8.063, 6.044], [3.747, 2.801, 0.114]], "Si": [[4.116, 4.082, 9.939], [8.677, 6.292, 0.176], [3.792, 1.182, 0.146], [6.568, 9.953, 7.173], [9.654, 8.996, 1.08], [1.486, 2.454, 4.626], [1.039, 0.718, 6.702], [1.998, 8.71, 6.548], [6.241, 7.678, 5.128], [5.996, 6.125, 9.757], [5.454, 4.348, 7.516], [0.547, 6.832, 7.193], [7.36, 4.688, 5.325], [10.125, 0.8, 0.042], [10.296, 4.785, 5.413], [2.015, 10.569, 10.524], [3.284, 7.92, 4.168], [7.018, 9.253, 2.733], [10.029, 3.585, 0.381], [8.884, 4.957, 2.936], [8.718, 0.742, 6.765], [3.569, 3.051, 3.394], [5.962, 1.139, 2.104], [3.491, 6.438, 8.491], [1.299, 1.995, 1.513], [1.71, 8.311, 1.609]]}}, "structure_relaxed_by_dft": {"cubic_cell_side_angstrom": 10.817, "positions_angstrom": {"Ca": [[2.32, 3.856, 7.372], [6.295, 1.732, 4.999], [9.756, 8.127, 4.192], [10.142, 9.584, 8.522], [7.891, 7.209, 7.764], [1.366, 5.144, 2.905], [8.928, 3.675, 8.363], [7.248, 1.14, 9.903], [8.839, 1.707, 3.093], [6.077, 4.039, 1.897], [0.84, 6.295, 10.108], [2.994, 10.78, 3.665], [4.471, 6.813, 1.782], [4.102, 5.282, 4.995], [4.113, 0.964, 7.714], [5.262, 9.174, 10.349]], "N": [[9.18, 10.214, 0.009], [6.799, 0.057, 3.007], [4.751, 7.221, 9.253], [4.694, 3.211, 8.518], [9.387, 2.242, 10.356], [4.764, 1.925, 3.035], [3.444, 0.073, 9.703], [2.383, 0.73, 1.075], [4.888, 7.294, 4.214], [3.023, 9.088, 5.348], [6.025, 3.901, 5.995], [2.797, 5.119, 9.404], [7.604, 4.15, 3.734], [8.268, 9.926, 7.057], [0.429, 5.217, 6.691], [7.412, 6.94, 10.097], [2.986, 3.194, 5.048], [2.157, 7.332, 7.714], [5.313, 4.974, 10.784], [9.973, 5.72, 3.987], [2.981, 8.657, 2.608], [9.627, 4.999, 10.377], [1.901, 2.614, 2.927], [1.214, 0.835, 5.038]], "O": [[0.859, 3.277, 0.559], [1.635, 6.699, 1.338], [6.597, 5.232, 8.328], [4.219, 5.518, 7.202], [9.78, 7.534, 0.327], [6.143, 8.375, 6.618], [1.437, 10.008, 7.355], [7.942, 1.766, 7.801], [8.193, 5.885, 1.735], [9.653, 3.757, 2.025], [10.684, 1.124, 1.605], [6.006, 8.526, 1.686], [7.069, 2.147, 1.418], [10.301, 0.817, 7.236], [2.357, 6.553, 4.275], [5.643, 0.134, 6.261], [7.163, 6.343, 5.551], [0.104, 3.346, 4.828], [10.225, 7.261, 8.26], [8.591, 8.908, 2.311], [7.29, 8.508, 4.216], [5.242, 0.581, 0.673], [6.139, 10.268, 8.689], [0.599, 0.327, 9.931], [1.948, 1.742, 7.522], [8.514, 1.271, 5.237], [3.958, 4.535, 2.803], [1.805, 8.946, 0.051], [0.201, 8.94, 2.05], [8.785, 4.465, 6.155], [0.475, 8.015, 6.008], [3.744, 2.793, 0.136]], "Si": [[4.105, 4.072, 9.934], [8.663, 6.291, 0.167], [3.788, 1.169, 0.146], [6.551, 9.934, 7.139], [9.621, 8.985, 1.072], [1.48, 2.436, 4.624], [1.042, 0.704, 6.706], [1.989, 8.678, 6.54], [6.218, 7.664, 5.118], [5.987, 6.125, 9.738], [5.446, 4.327, 7.505], [0.543, 6.797, 7.171], [7.338, 4.68, 5.313], [10.092, 0.8, 0.038], [10.272, 4.759, 5.403], [2.012, 10.532, 10.49], [3.271, 7.911, 4.163], [6.998, 9.242, 2.731], [10.012, 3.581, 0.377], [8.862, 4.947, 2.928], [8.705, 0.754, 6.752], [3.559, 3.045, 3.389], [5.958, 1.145, 2.09], [3.483, 6.423, 8.477], [1.303, 1.981, 1.505], [1.695, 8.299, 1.614]]}}, "run_times": ["melt and quench on the learned potential PET-MAD-S 1.6 (with VASP's single points, to correct its pressure), 6 runs (98 atoms): 6,535 to 7,642 s each on 4 vCPUs (AMD EPYC).", "r²SCAN+rVV10 relaxation in VASP, 6 runs (98 atoms): 278 to 332 s each on 16 vCPUs (AMD EPYC).", "r²SCAN response to a field in VASP, 4 runs (98 atoms): 1,429 to 2,884 s each on 16 vCPUs (AMD EPYC).", "r²SCAN+rVV10 force constants in VASP, 4 runs (98 atoms): 440 to 796 s each on 16 vCPUs (AMD EPYC, Intel Xeon).", "r²SCAN+rVV10 elastic constants in VASP, 6 runs (98 atoms): 662 to 1,001 s each on 16 vCPUs (AMD EPYC, Intel Xeon).", "HSE06 levels in VASP, 4 runs (98 atoms): 152 to 191 s each on 16 vCPUs (AMD EPYC, Intel Xeon).", "r²SCAN optical spectrum in VASP, 4 runs (98 atoms): 505 to 841 s each on 16 vCPUs (AMD EPYC)."]}